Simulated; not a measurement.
{"formula": "PdGaSb", "space_group": "F-43m", "property": "band gap", "method": {"name": "HSE06, without phonons or spin–orbit coupling, but for the values that name the coupling", "program": "dft", "known_error": "In our tests HSE06 closed several narrow gaps, of up to 0.3 eV, and an optical one of 0.75 eV. A zero can also be false where the real crystal has a lower symmetry."}, "structure": {"cell": {"a": 6.258}, "sites": [["Pd", "4a", 0, 0, 0], ["Ga", "4c", 0.25, 0.25, 0.25], ["Sb", "4d", 0.75, 0.75, 0.75]], "relaxed_in": "r²SCAN", "starting_structure": "a calculated one from the Alexandria database"}, "values": {"band_gap_eV": 0.0, "band_gap_with_spin_orbit_eV": 0.0}, "ground_state": {"method": "r²SCAN", "program": "dft", "energy_above_hull_meV_per_atom": 117, "band_gap_eV": 0.0, "band_gap_with_spin_orbit_eV": 0.0, "magnetic_order": "none"}, "notes_on_the_results": {"notes": ["When HSE06 is made self-consistent with spin–orbit coupling, there is still no gap."]}, "run_times": {"this_property": ["HSE06 single point with band energies (3 atoms, 6×6×6 k-mesh, bands at 4 k-points): 15 s on 16 vCPUs (Intel Xeon).", "r²SCAN+SOC single point with band energies (3 atoms, 432 k-points, with a search for the band edges over many further k-points): 16 s on 4 vCPUs (Intel Xeon).", "HSE06+SOC single point with band energies (3 atoms, 6×6×6 k-mesh, bands at 1 k-point): 44 s on 16 vCPUs (Intel Xeon).", "Together these used 17 vCPU-minutes."]}}